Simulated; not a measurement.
{"series": "Ions by the loss of a monomer from the dimer of MBr3, in the gas", "what_changes": "the central atom, M", "about": "These values are gathered from the members' own records, and the series may have further members that aren't given here. A pair of members is compared in the methods that have both. The methods disagree on it if two put it in opposite orders, each by more than any stated margin, and it's otherwise too close to tell if one is within that margin. Signs are counted likewise. A percentage is null where the mean size is within the margin. Agreement between methods doesn't show that they're right.", "quantities": [{"quantity": "the threshold at 0 K of dissociative ionisation, in eV", "methods_and_checks": ["A threshold is the least energy that an electron has to bring for the parts at rest, with no barrier or resonance calculated, and a negative one means that the step gives out energy. Single points in PySCF, in a triple-zeta basis with diffuse functions (quadruple zeta for CCSD(T)), on ωB97X-D3(BJ) structures, with a shared spin–orbit shift and, unless the value is vertical, zero-point energy. A member may never have been made. Each ion has the lowest form that any start reached. Other isomers weren't searched for, and may lie lower. The check that follows covers only the members that are marked as within it. On 16 measured thresholds of dissociative ionisation (of halomethanes, three hydrides and three carbonyls), ωB97M-V is off by a mean of 0.25 eV (2.1%), which passes the limit of 3% that was set beforehand, as do its trends."], "members": [{"member": "e⁻ + [AlBr3]2 → AlBr3⁺ + AlBr3 + 2 e⁻", "ωB97M-V": 11.67, "PBE0-D3(BJ)": 11.58, "r²SCAN-D4": 11.44, "B2GP-PLYP-D3(BJ)": 11.71, "CCSD(T)": 11.72}, {"member": "e⁻ + [GaBr3]2 → GaBr3⁺ + GaBr3 + 2 e⁻", "ωB97M-V": 11.28, "PBE0-D3(BJ)": 11.17, "r²SCAN-D4": 11.12, "B2GP-PLYP-D3(BJ)": 11.4}, {"member": "e⁻ + [InBr3]2 → InBr3⁺ + InBr3 + 2 e⁻", "ωB97M-V": 11.36, "PBE0-D3(BJ)": 11.2, "r²SCAN-D4": 11.17, "B2GP-PLYP-D3(BJ)": 11.49}], "agreement": {"margin": 0.05, "all methods": {"on_each_member's_sign": {"agree": 3, "disagree": 0}, "on_each_pair's_order": {"agree": 2, "disagree": 0, "too_close_to_tell": 1}}, "PBE0-D3(BJ) against ωB97M-V": {"on_each_member's_sign": {"agree": 3, "disagree": 0}, "on_each_pair's_order": {"agree": 2, "disagree": 0, "too_close_to_tell": 1}, "mean_difference": -0.12, "mean_absolute_difference_as_percent_of_the_mean_size": 1.0, "mean_absolute_difference_in_changes_between_members_as_percent_of_their_mean_size": 17.9}, "r²SCAN-D4 against ωB97M-V": {"on_each_member's_sign": {"agree": 3, "disagree": 0}, "on_each_pair's_order": {"agree": 2, "disagree": 0, "too_close_to_tell": 1}, "mean_difference": -0.193, "mean_absolute_difference_as_percent_of_the_mean_size": 1.7, "mean_absolute_difference_in_changes_between_members_as_percent_of_their_mean_size": 17.9}, "B2GP-PLYP-D3(BJ) against ωB97M-V": {"on_each_member's_sign": {"agree": 3, "disagree": 0}, "on_each_pair's_order": {"agree": 3, "disagree": 0}, "mean_difference": 0.0967, "mean_absolute_difference_as_percent_of_the_mean_size": 0.8, "mean_absolute_difference_in_changes_between_members_as_percent_of_their_mean_size": 23.1}}}, {"quantity": "the threshold at 0 K of dissociative attachment, with the electron on what remains, in eV", "methods_and_checks": ["A threshold is the least energy that an electron has to bring for the parts at rest, with no barrier or resonance calculated, and a negative one means that the step gives out energy. Single points in PySCF, in a triple-zeta basis with diffuse functions (quadruple zeta for CCSD(T)), on ωB97X-D3(BJ) structures, with a shared spin–orbit shift and, unless the value is vertical, zero-point energy. A member may never have been made. Each ion has the lowest form that any start reached. Other isomers weren't searched for, and may lie lower. Thresholds of attachment aren't checked against measurements."], "members": [{"member": "e⁻ + [AlBr3]2 → AlBr3⁻ + AlBr3", "ωB97M-V": -0.21, "PBE0-D3(BJ)": -0.32, "r²SCAN-D4": -0.45, "B2GP-PLYP-D3(BJ)": -0.19, "CCSD(T)": -0.35}, {"member": "e⁻ + [GaBr3]2 → GaBr3⁻ + GaBr3", "ωB97M-V": -1.13, "PBE0-D3(BJ)": -1.1, "r²SCAN-D4": -1.21, "B2GP-PLYP-D3(BJ)": -0.93}, {"member": "e⁻ + [InBr3]2 → InBr3⁻ + InBr3", "ωB97M-V": -1.25, "PBE0-D3(BJ)": -1.27, "r²SCAN-D4": -1.37, "B2GP-PLYP-D3(BJ)": -1.08}], "agreement": {"margin": 0.05, "all methods": {"on_each_member's_sign": {"agree": 3, "disagree": 0}, "on_each_pair's_order": {"agree": 3, "disagree": 0}}, "PBE0-D3(BJ) against ωB97M-V": {"on_each_member's_sign": {"agree": 3, "disagree": 0}, "on_each_pair's_order": {"agree": 3, "disagree": 0}, "mean_difference": -0.0333, "mean_absolute_difference_as_percent_of_the_mean_size": 6.2, "mean_absolute_difference_in_changes_between_members_as_percent_of_their_mean_size": 13.5}, "r²SCAN-D4 against ωB97M-V": {"on_each_member's_sign": {"agree": 3, "disagree": 0}, "on_each_pair's_order": {"agree": 3, "disagree": 0}, "mean_difference": -0.147, "mean_absolute_difference_as_percent_of_the_mean_size": 17.0, "mean_absolute_difference_in_changes_between_members_as_percent_of_their_mean_size": 15.4}, "B2GP-PLYP-D3(BJ) against ωB97M-V": {"on_each_member's_sign": {"agree": 3, "disagree": 0}, "on_each_pair's_order": {"agree": 3, "disagree": 0}, "mean_difference": 0.13, "mean_absolute_difference_as_percent_of_the_mean_size": 15.1, "mean_absolute_difference_in_changes_between_members_as_percent_of_their_mean_size": 17.3}}}]}